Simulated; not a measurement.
{"formula": "CrB4", "space_group": "Pnnm", "property": "thermal expansion", "method": {"name": "the quasi-harmonic approximation to first order (Grüneisen's relation), by finite displacements in r²SCAN", "program": "The DFT code for the forces and stresses, with our own scripts for the phonons and their sums", "known_error": "In our test of r²SCAN on 24 metals, mostly elements, the mean coefficient near 300 K was typically 10% from the measured one, and nine in ten were within 27%, while along an axis r²SCAN and PBEsol differed by up to 7 × 10⁻⁶/K in seven metals, and by 17 in a layered one."}, "notes": ["The phonons are frozen waves at one special wavevector, in a supercell of 40 atoms, with the crystal pulled and pushed by up to 0.8%.", "The modes and the stiffness are kept as at 0 K, so above 300 K a real crystal's coefficient usually rises further than these do.", "The full quasi-harmonic approximation, which lets the crystal soften as it swells and here, as a simplification, takes each frequency as a straight line in the strain, is no surer than the first order.", "In our test, a finer set of wavevectors typically moved the Grüneisen parameter of a group of modes by under 0.1, but by up to 0.4, and its mean frequency by up to 6%.", "The listed modes are at the volume of 0 K, and their Grüneisen parameters are for pressure from all sides. A single mode's is less sure than a group's, above all at a low frequency.", "In a metal the axes are much less sure than their mean.", "Left out are defects, melting and other changes of phase, and any anharmonicity beyond the modes' shift with strain.", "A mean coefficient is over the directions, and at one temperature unless a range is named. The bulk moduli are Reuss's bound. Those at 0 and 300 K are the static lattice's at those temperatures' volumes, so they have only the softening that comes from swelling. The modes are grouped by frequency, and their Grüneisen parameters are weighted by heat capacity. Those, the thermal pressures and any compliances are at the volume of 0 K with zero-point motion, and the mean coefficient is the thermal pressure over three times the modulus there.", "Wavevectors q are in the reciprocal axes of the conventional cell."], "structure": {"cell": {"a": 4.705, "b": 5.445, "c": 2.846}, "sites": [["Cr", "2a", 0, 0, 0], ["B", "4g", 0.1632, 0.3684, 0], ["B", "4g", 0.2257, 0.6804, 0]], "relaxed_in": "r²SCAN", "starting_structure": "a calculated one from the Materials Project"}, "values": {"mean_linear_expansion_at_300_K_1e-6_per_K": 5.1, "expansion_by_axis_at_300_K_1e-6_per_K": {"a": 6.3, "b": 3.3, "c": 5.7}, "thermal_pressure_by_axis_at_300_K_MPa_per_K": {"a": 4.3, "b": 4.0, "c": 3.8}, "compliances_at_0_K_per_TPa": {"S11": 1.84, "S22": 1.13, "S33": 2.14, "S12": -0.09, "S13": -0.36, "S23": -0.2}, "mean_linear_expansion_by_temperature_1e-6_per_K": {"100 K": 0.6, "200 K": 3.0, "300 K": 5.1, "400 K": 6.4, "500 K": 7.2, "700 K": 8.1, "1000 K": 8.7, "1300 K": 9.0}, "mean_linear_expansion_from_300_to_1000_K_1e-6_per_K": 7.6, "fully_quasi_harmonic_expansion_at_300_K_1e-6_per_K": 5.2, "electrons_part_of_expansion_1e-6_per_K": 0.1, "mean_gruneisen_parameter_at_300_K": 1.28, "mean_frequency_by_third_of_the_modes_cm-1": {"lowest": 371, "middle": 585, "highest": 781}, "gruneisen_parameter_by_third_of_the_modes": {"lowest": 1.3, "middle": 1.2, "highest": 1.3}, "part_of_mean_expansion_by_third_of_the_modes_1e-6_per_K": {"lowest": 2.3, "middle": 1.6, "highest": 1.1}, "thermal_pressure_at_300_K_MPa_per_K": 4.0, "zero_point_swelling_percent_of_volume": 1.1, "volume_at_300_K_Å3_per_atom": 7.39, "density_at_300_K_g_per_cm3": 4.28, "static_bulk_modulus_GPa": 273, "bulk_modulus_at_0_K_GPa": 263, "bulk_modulus_at_300_K_GPa": 261, "heat_capacity_at_constant_pressure_at_300_K_J_per_K_mol_atoms": 14.0, "specific_heat_at_300_K_J_per_g_K": 0.735, "electrons_part_of_heat_capacity_J_per_K_mol_atoms": 0.1, "calculated_wavevectors": [{"at": "q = (1/2, 1/2, 1/4)", "modes_as_cm-1_and_gruneisen_parameter": [[308, 1.58], [308, 1.58], [308, 1.14], [308, 1.14], [355, 1.56], [355, 1.56], [437, 0.81], [437, 0.81], [445, 1.21], [445, 1.21], [482, 1.07], [482, 1.07], [544, 1.16], [544, 1.16], [605, 1.48], [605, 1.48], [643, 1.21], [643, 1.21], [652, 1.41], [652, 1.41], [670, 1.28], [670, 1.28], [700, 1.41], [700, 1.41], [733, 1.26], [733, 1.26], [887, 1.19], [887, 1.19], [913, 1.13], [913, 1.13]]}]}, "measured": ["Measured: bulk modulus 230 GPa (powder, high-pressure X-ray diffraction).", "Measured: bulk modulus 232 GPa.", "Measured: density 4.25 g/cm³ (theoretical density).", "Measured: density 4.25 g/cm³ (orthorhombic).", "Measured on CrB4 (Immm): volume 7.48 Å³/atom (293 K, diffraction).", "Measured on CrB4 (Immm): volume 7.45 Å³/atom (diffraction)."], "ground_state": {"method": "r²SCAN", "program": "dft", "energy_above_hull_meV_per_atom": 0, "magnetic_order": "none"}, "notes_on_the_results": {"notes": ["The wavevectors were chosen by the learned potentials PET-OMAD and PET-MAD, which give 6.1 and 7.1 × 10⁻⁶/K for the mean coefficient, on structures that the potentials relaxed and DFT didn't. In our tests such a set typically missed a denser one's mean coefficient by 1%, and one time in ten by 4%, and an axis by three times as much.", "No mode at these wavevectors has a negative Grüneisen parameter.", "In DFT the crystal has no imaginary mode at the wavevectors that were calculated for these numbers, near the volume that zero-point motion gives it. The electrons are smeared by 0.25 eV, which can hide an instability that comes from states near the Fermi level. The crystal is stable throughout the zone in the learned potentials PET-OMAD, PET-MAD and PET-OMat, on structures that the potentials relaxed and DFT didn't.", "A separate calculation of its harmonic spectrum, by frozen waves, found no imaginary mode at its own wavevectors."]}, "run_times": {"this_property": ["The learned potential PET-OMAD, relaxation, and quasi-harmonic phonons in supercells (10-atom unit cell): 3.4 min on 4 vCPUs (AMD EPYC).", "The learned potential PET-MAD, relaxation, and quasi-harmonic phonons in supercells (10-atom unit cell): 5.5 min on 4 vCPUs (AMD EPYC).", "The learned potential PET-OMat, relaxation, and quasi-harmonic phonons in supercells (10-atom unit cell): 3.3 min on 4 vCPUs (AMD EPYC).", "r²SCAN single point, 24 runs (10 atoms, 792 k-points): 12 to 19 s each on 4 vCPUs (AMD EPYC), summing to 5.8 min.", "r²SCAN single point, 24 runs (40 atoms, 5×5×5 k-mesh): 30 to 44 s each on 16 vCPUs (AMD EPYC), summing to 14 min.", "Together these used 5.1 vCPU-hours."]}}